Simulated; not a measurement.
{"formula": "K3Na2SnP3", "space_group": "Cmce", "property": "orbital make-up of the electronic states", "method": {"name": "r²SCAN+rVV10, with Löwdin's projections of the states", "program": "our DFT code", "known_error": "In our tests on 61 crystals, our DFT code and VASP agreed within 0.05 eV on a centre and 1 point on a share nine times in ten, but another choice of orbitals often changes a share by 10 to 60% of itself, and typically moves a centre by 0.1 eV, or by 0.3 for an early metal's d and 0.7 for a metal's p."}, "notes": ["Our DFT code projects the states on free atoms' orbitals, made orthogonal by Löwdin's method, and our own script averages over energy, so counts and shares are approximate.", "A shell's centre is the mean energy of the middle 80% of its filled states, over all its element's atoms, and its marks are the means around their 10% and 90% points. Its count includes its share of the bonds, so a formally empty shell has one too.", "Energies are from the valence-band top, and states are counted down to −17 eV. A shell may have gaps between its marks, so its centre is a mean and needn't be a level. Weight in a distant band can pull a mark far out, and the centre too.", "The shares of the highest filled and the lowest empty state are means over any states that are degenerate with them. Those within 0.3 eV can differ, since a flatter band nearby can outweigh that state.", "These states are calculated without spin–orbit coupling, which would split Sn 5p.", "The remaining notes are on the crystal's structure and ground state.", "The gap in r²SCAN+rVV10 is typically 20 to 30% too narrow, by our tests."], "caution": "Some of these results are doubtful; see the notes after them.", "values": {"filled_shells": {"K 3p": {"electrons_per_atom": 6.0, "centre_eV": -14.39, "lower_mark_eV": -14.5, "upper_mark_eV": -14.2}, "Sn 5s": {"electrons_per_atom": 1.3, "centre_eV": -7.61, "lower_mark_eV": -11.0, "upper_mark_eV": -5.1}, "Sn 5p": {"electrons_per_atom": 2.4, "centre_eV": null, "lower_mark_eV": null, "upper_mark_eV": -1.7}, "P 3p": {"electrons_per_atom": 4.4, "centre_eV": -1.14, "lower_mark_eV": -3.5, "upper_mark_eV": -0.2}}, "shares_within_0.3_eV_of_the_valence_band_top_percent": {"P 3p": 94, "the rest": 5}, "shares_within_0.3_eV_of_the_conduction_band_bottom_percent": {"P 3p": 28, "Sn 5s": 14, "Sn 5p": 2, "the rest": 56}, "shares_of_the_highest_filled_state_percent": {"P 3p": 97, "the rest": 3}, "shares_of_the_lowest_empty_state_percent": {"P 3p": 17, "Sn 5s": 8, "the rest": 75}}, "structure": {"cell": {"a": 19.827, "b": 6.617, "c": 14.904}, "sites": [["K", "8f", 0, 0.2359, 0.1802], ["K", "16g", 0.1673, 0.228, 0.8239], ["Na", "8d", 0.0808, 0, 0], ["Na", "8d", 0.2446, 0, 0], ["Sn", "8d", 0.4114, 0, 0], ["P", "8f", 0, 0.2043, 0.407], ["P", "16g", 0.1583, 0.2205, 0.604]], "relaxed_in": "r²SCAN+rVV10", "starting_structure": "a calculated one from the Materials Project"}, "ground_state": {"method": "r²SCAN+rVV10", "program": "our DFT code", "energy_above_hull_meV_per_atom": 0, "magnetic_order": "none"}, "notes_on_the_results": {"notes": ["Part of Sn 5p lies far down, among the s bands, which pull its lower mark down to −9.3 eV, and can pull its centre too, which comes out at −4.10 eV, so neither is given as a value.", "The highest energy at which K 3p holds most of the states is −14.15 eV, and the next band begins 3.10 eV above that.", "The rest of the states lies in shells that aren't named, such as most elements' outer s, or in no orbital, as between the atoms. At the conduction-band bottom it is so large that the named shells are a poor description. Most metals' empty p shells aren't projected on, so their neighbours' counts and shares take in part of that weight."]}, "run_times": {"this_property": ["Our DFT code, r²SCAN+rVV10 single point with density of states (36 atoms, 48 k-points, 324-point k-mesh for the density of states): 2.5 min on 16 vCPUs (AMD EPYC)."]}}